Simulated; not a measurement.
{"formula": "Ba6Pt2AsI3", "space_group": "C2/m", "property": "relaxed structure and formation energy", "method": {"name": "r²SCAN+rVV10", "program": "our DFT code"}, "notes": ["A learned potential took the relaxation's first steps, and DFT finished it. No distortion of lower symmetry was looked for, except any that an order of spins or orbitals brings, so the crystal may be unstable against one.", "The values with spin–orbit coupling rest on a further run, with no atom moved and the spins started along c. All the others leave it out. In our tests on six compounds, our DFT code and VASP differed by 0.01 eV per atom on average in the coupling's effect on the formation energy.", "The hull is built from a list of measured and predicted phases of these elements, in the same method. Most of those were relaxed by a learned potential and then loosely by DFT, which in a few left the potential's cell as it was.", "In our tests the cohesive energies of 22 transition metals missed by 0.4 eV per atom on average, and a compound carries its elements' errors in proportion.", "The states at the Fermi level are averaged over about 0.1 eV.", "A label such as Ba1 counts that element's sites, in the structure's order.", "The formation energy is relative to bcc Ba, fcc Pt, grey As and solid I₂.", "Our list of phases has no other structure of this formula, so none was compared."], "caution": "Some of these results are doubtful; see the notes after them.", "structure": {"cell": {"a": 8.036, "b": 13.928, "c": 8.818, "beta": 107.86}, "sites": [["Ba", "4i", 0.2732, 0, 0.7977], ["Ba", "8j", 0.2376, 0.1703, 0.2038], ["Pt", "4g", 0, 0.3329, 0], ["As", "2a", 0, 0, 0], ["I", "2d", 0, 0.5, 0.5], ["I", "4h", 0, 0.1631, 0.5]], "relaxed_in": "r²SCAN+rVV10", "before_relaxation": {"source": "a calculated one from the Alexandria database", "space_group": "C2/m", "cell": {"a": 8.195, "b": 14.2, "c": 8.978, "beta": 107.84}, "sites": [["Ba", "4i", 0.2706, 0, 0.7986], ["Ba", "8j", 0.2361, 0.169, 0.2011], ["Pt", "4g", 0, 0.3332, 0], ["As", "2a", 0, 0, 0], ["I", "2d", 0, 0.5, 0.5], ["I", "4h", 0, 0.1643, 0.5]]}}, "values": {"formation_energy_eV_per_atom": -1.423, "energy_above_hull_meV_per_atom": 36, "cohesive_energy_eV_per_atom": 4.17, "band_gap_eV": 0.0, "states_at_fermi_level_per_eV_per_atom": 0.67, "unenhanced_sommerfeld_coefficient_mJ_per_K2_per_mol_of_atoms": 1.58, "density_g_per_cm3": 5.9, "volume_Å3_per_atom": 39.14, "magnetic_order": "ferromagnetic", "kind_of_order_is_decided_in_this_method": false, "net_moment_μB_per_formula_unit": 0.9, "formation_energy_with_spin_orbit_eV_per_atom": -1.394, "band_gap_with_spin_orbit_eV": 0.0, "states_at_fermi_level_with_spin_orbit_per_eV_per_atom": 0.6, "dimensions_of_bonding": 3, "is_polar": false, "nearest_neighbours_Å": {"Ba–Pt": 3.15, "Ba–As": 3.22, "Ba–I": 3.63}, "neighbours": {"Ba1": "2 Pt at 3.15 Å, 1 As at 3.23 Å and 3 I (1 at 3.63 and 2 at 3.65 Å)", "Ba2": "2 Pt at 3.15 and 3.16 Å, 1 As at 3.22 Å and 3 I (1 at 3.64 and 2 at 3.68 Å)", "Pt": "6 Ba (4 at 3.15 and 2 at 3.16 Å) [octahedron, angles 85 to 94°]", "As": "6 Ba (4 at 3.22 and 2 at 3.23 Å) [AsBa₆ octahedron, angles 85 to 95°]", "I1": "6 Ba (2 at 3.63 and 4 at 3.68 Å) [IBa₆ octahedron, angles 78 to 102°]", "I2": "6 Ba (2 at 3.64, 2 at 3.65 and 2 at 3.68 Å) [IBa₆ octahedron, angles 78 to 103°]"}, "lowest_mixture_of_other_formulas": [{"formula": "Ba2PtI", "space_group": "R-3m", "share_of_atoms": 0.667, "formation_energy_eV_per_atom": -1.31, "structure_is_from": "OQMD"}, {"formula": "Ba2AsI", "space_group": "R-3m", "share_of_atoms": 0.333, "formation_energy_eV_per_atom": -1.756, "structure_is_by_analogy": true}], "energy_above_that_mixture_meV_per_atom": 36}, "notes_on_the_results": {"notes": ["Its moments are too faint for the states to be ranked, so the kind of order isn't decided.", "Through its 1 As and 3 I, each Ba shares edges with 5 Ba, and corners with 10 Ba (Ba–As/I–Ba 78 to 180°). That count leaves out Pt.", "DFT often gives a metal weak moments that the real one lacks, so this one's may not be real."], "on_the_method": {"known_error": "On compounds with a large volume per atom in our tests, it missed measured formation enthalpies by 0.06 eV per atom and volumes by 1.7% on average. Its competing phases and elements may have used any of our builds. Put on one zero, their energies agreed within 0.13 meV per atom in nine of ten, but about one magnetic run in fifty ended in another state."}}, "run_times": {"relaxation_and_ground_state": ["The learned potential PET-MAD, first guess at the structure, which DFT may not use (12 atoms): 15 s on 4 vCPUs (AMD EPYC).", "Our DFT code, r²SCAN+rVV10 single point (12 atoms, 3×3×3 k-mesh, spin-polarised): 34 s on 4 vCPUs (Intel Xeon).", "Our DFT code, r²SCAN+rVV10 single point, 9 runs (light settings): from 12 s (12 atoms, 80 k-points) to 2.8 min (12 atoms, 80 k-points, spin-polarised) on 16 vCPUs, summing to 8.2 min.", "Our DFT code, r²SCAN+rVV10 relaxation, 2 runs (12 atoms, spin-polarised): 56 s (100 k-points, 5 steps) and 1.7 min (192 k-points, 2 steps) on 16 vCPUs (Intel Xeon).", "Our DFT code, r²SCAN+rVV10 single point with band energies, 3 runs (12 atoms, 192 k-points, spin-polarised): from 99 s (bands at 17 k-points) to 1.9 min (bands at 150 k-points) on 16 vCPUs (Intel Xeon), summing to 5.3 min.", "Our DFT code, r²SCAN+rVV10 single point with density of states (12 atoms, 45 k-points, 360-point k-mesh for the density of states, spin-polarised): 51 s on 16 vCPUs (Intel Xeon).", "Our DFT code, r²SCAN+rVV10+SOC single point with density of states (12 atoms, 45 k-points, 360-point k-mesh for the density of states): 5.7 min on 16 vCPUs (Intel Xeon).", "Together these used 6.1 vCPU-hours."]}}